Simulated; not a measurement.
{"formula": "SrRuO3", "space_group": "Cmcm", "property": "magnetic ordering temperature, exchange couplings and magnons", "method": {"name": "r²SCAN linear response, with a classical Monte Carlo", "program": "The DFT code and UppASD 6.0.2"}, "notes": ["The spins are turned slightly, with all the electrons free to relax, and the energy is mapped on E = −Σ J e·e over pairs of unit vectors, so a positive J favours parallel spins.", "The Curie–Weiss temperature is much rougher than an ordering temperature, and can have the wrong sign where couplings compete.", "A coupling's neighbours are the number of such pairs that an atom of its first site has, on average.", "With the same couplings, quantum spins S would have mean-field and Curie–Weiss temperatures (S + 1)/S times as large as these classical ones.", "The remaining notes are on the crystal's structure and ground state.", "r²SCAN can choose the wrong magnetic order, or give one to a crystal that really has none."], "caution": "Some of these results are doubtful; see the notes after them.", "values": {"neel_temperature_K": 190, "mean_field_temperature_K": 423, "curie_weiss_temperature_K": -337, "model_keeps_the_order": true, "magnon_bandwidth_meV": 131, "fastest_magnon_speed_km_per_s": 59, "mean_spins_with_what_they_induce_μB": {"Ru": 1.74}, "chief_couplings": [{"pair": "Ru–Ru", "distance_Å": 3.2, "neighbours": 2, "spins": "opposed", "J_meV": -18.0}, {"pair": "Ru–Ru", "distance_Å": 3.73, "neighbours": 2, "spins": "opposed", "J_meV": -30.7}, {"pair": "Ru–Ru", "distance_Å": 4.92, "neighbours": 4, "spins": "parallel", "J_meV": 1.9}, {"pair": "Ru–Ru", "distance_Å": 7.0, "neighbours": 4, "spins": "half opposed", "J_meV": 0.14}, {"pair": "Ru–Ru", "distance_Å": 7.46, "neighbours": 2, "spins": "parallel", "J_meV": 1.4}]}, "measured": ["Measured on SrRuO3 (perovskite, Pnma): Curie-Weiss temperature 161 K (magnetic susceptibility)."], "structure": {"cell": {"a": 3.203, "b": 10.173, "c": 7.458}, "sites": [["Sr", "4c", 0, 0.2497, 0.25], ["Ru", "4a", 0, 0, 0], ["O", "4c", 0, 0.9441, 0.25], ["O", "8f", 0, 0.3784, 0.5447]], "relaxed_in": "r²SCAN", "starting_structure": "a calculated one from the Materials Project"}, "ground_state": {"method": "r²SCAN", "program": "dft", "energy_above_hull_meV_per_atom": 33, "magnetic_order": "antiferromagnetic"}, "notes_on_the_results": {"notes": ["In this calculation it is an insulator.", "All of one atom's couplings add up to: Ru +109 meV. In such a sum each counts as positive where it favours this order. The model fades them out between 7 and 14 Å, and each sum is of the faded ones, though the chief couplings are given whole. In the model, parallel spins lie 98 meV per spin above this order, with the structure held.", "This order isn't quite stable in the model, but cooling it in UppASD finds nothing that is lower by a thousandth of its energy.", "In one direction its order has next to no stiffness, since its layers or chains are hardly coupled or since couplings cancel, and a lone layer or chain of such spins never quite orders. So the Monte Carlo's figure is only an estimate: the temperature at which the order spreads across the finite sample that was simulated, or across one of its layers. Whether and where the real crystal orders would depend on its anisotropy and on quantum fluctuations, which are left out.", "The magnons are from linear spin-wave theory without anisotropy. The long waves' speed in the slowest direction couldn't be settled.", "The response is on a k-mesh of 126 points, with a smearing of 0.05 eV.", "Moments on 4d and 5d elements, here Ru, often shrink when they're turned far, which this model leaves out.", "The remaining notes are on the crystal's structure and ground state.", "The crystal lies 33 meV per atom above another structure of this formula, one from the Materials Project in space group Pnma.", "Without a U, the gap in r²SCAN of a compound with moments on an open d shell can be several times too narrow.", "The ground state leaves out spin–orbit coupling, which is strong on Ru, and can change or remove the moments, and with them the order and any gap."]}, "run_times": {"this_property": ["r²SCAN single point (20 atoms, 60 k-points, spin-polarised, light settings): 9 s on 16 vCPUs (AMD EPYC).", "r²SCAN single point with exchange couplings (20 atoms, 126 k-points, spin-polarised): 7.7 min on 16 vCPUs (Intel Xeon).", "UppASD, classical Heisenberg Monte Carlo temperature scan with the model's ground state and spin waves (4 spins and 368 couplings per cell, supercells of some thousands of spins): 2.4 min on 2 vCPUs (AMD EPYC).", "Together these used 2.2 vCPU-hours."]}}